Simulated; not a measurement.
{"film": "amorphous InGaZnO₄ of low density (5.24 g/cm³)", "defect": "one added F", "series": "Added F atoms in amorphous InGaZnO₄ of low density (5.24 g/cm³), from site to site", "method": "Plane-wave PAW DFT in our DFT code, at the one k-point (¼, ¼, ¼) and at the film's own fixed lattice. r²SCAN found the structures, with the middle of a smooth cutoff at 330 eV in the searches and then at 540 eV. HSE06, DD-PBE0 and HISS are single points at those structures, at 510 eV. DD-PBE0 has 1/ε∞ = 0.307 of exact exchange, by the film's calculated ε∞, and HISS is a double range-separated hybrid. An even number of electrons was relaxed without spin, and then tested for a lower magnetic state in r²SCAN, but not in the hybrids. \"HSE06, relaxed\" is no single point, but has each structure converged again in HSE06. At each charge DFT relaxed starting structures about the site. Where a first round of those gave a form of the wanted sort, with an even number of electrons, a learned potential proposed more. The lowest form of that sort was taken, which needn't be the lowest in the cell. Where hops were searched, it then settled, step by step, into any lower minimum that it reaches with its charge kept, either over less than 0.2 eV or, if that minimum is no hop away, by a way no higher than its lowest hop. The film wasn't annealed about it. Only the ion F⁻ was searched, between the film's atoms or in the place of an O that it pushes out. The first starts lay within about 3.5 Å of the chosen O, and were followed wherever they relaxed to. A formation energy has the Fermi level at the same method's conduction edge, counts F from ½F₂ at rest, and has Kumagai and Oba's correction for a charge's images. The edges are from a 2×2×2 mesh through Γ. Electrons that spread over more than a quarter of the atoms are the band's, and give no value. Atoms' charges and spins, lengths and harmonic wavenumbers are r²SCAN's, the last with all but the defect's own atoms held. A free energy adds the ideal gases, those atoms' modes and an O₂'s spin states, less the chosen O's three modes for each O of the film that those atoms include or replace, and no other change in the film's vibrations or edges. To see whether the glass itself had relaxed, each of r²SCAN's forms was undone and relaxed, which can miss a gain. A form one hop away wasn't, and may include one. It's the end of a hop that was recorded, and others may end lower. In, Ga and Zn count as bonded to O, F or N within 2.65, 2.35 and 2.5 Å, and to Cl within 0.35 more. Two anions are bonded within 2.1 Å, or 2.3 with Cl. A metal's count of O leaves out an added O₂. Its bond to O is broken or made if it passes that length by 0.15 Å on both sides. Coordinates are in Å from the middle of the defect's anions, or from the O that has most of a lone hole, as are a form's distances to the chosen site and to other forms. The film's change leaves out any atom that is added or taken out, with its bonds.", "film's_making": "The film is modelled by 8 cubic, periodic and stoichiometric cells of 168 atoms, with no surface and no hydrogen of their own. A learned potential cooled each from a melt, at 10 K/ps from 1,900 to 700 K, in a swollen box that it then released, which left it less dense, with wider voids. r²SCAN relaxed the cells to zero pressure, though a cube keeps a shear stress of about 1 GPa, and aged them: it put a vacancy (neutral, and +2) or a proton at each O, or a hydride beside each metal atom, relaxed, undid that and relaxed again, and kept any form that was over 0.04 eV lower with no O–O or metal–metal bond. A wider search can still find lower ones. A sputtered or ALD film isn't made so, and its structure may differ.", "known_errors": "At 30 sites of ten such defects in three compositions, r²SCAN's search was repeated with up to twice the starts and other random shakes. Of their 55 forms, 51 kept their energy within 0.05 eV. The other four differed by 0.3 to 0.5 eV (20 to 35% of r²SCAN's mean gap), two each way, so a search can miss a lower form. In cells four times as large, relaxed again in r²SCAN at the lower cutoff and with no new search, 55 formation energies moved by 0.13 eV, and 39 levels by 0.12 (root mean squares; both about 9% of that gap). Those of charged added O, of two holes and of two trapped electrons moved by up to 0.5. At the same structures, 16 r²SCAN levels differed in VASP by 0.04 eV, and 47 formation energies by 0.08 (root mean squares; 3 and 6% of that gap).", "lab_check": "No energy or level of this defect in an amorphous film was compared with a measurement, so those and their trends with composition are unchecked. In crystals, the enthalpies of making ZnF₂ and GaF₃ from their metals' oxides and F₂, with O₂ given off, were compared with measured ones, at 298 K and with r²SCAN's harmonic modes. HSE06's were 2.5% off (0.05 eV for each F; a root mean square), within our bar of 0.2 eV, r²SCAN's and DD-PBE0's 3%, and HISS's 6%. HSE06's gap of amorphous InGaZnO₄ is 21% under measured ones, and DD-PBE0's and HISS's are 8 to 9% over.", "cell": {"atoms": "In24 Ga24 Zn24 O96", "side_Å": 13.19, "film's_density_g/cm³": 5.24}, "site": "cell 5, site 109, an O that was chosen at random, apart from its cell's others", "cell's_gap_eV": {"r²SCAN": 1.35, "HSE06": 2.49, "DD-PBE0": 3.74, "HISS": 3.38, "HSE06, relaxed": 2.54}, "calculated_static_permittivity_in_the_correction": 10.0, "charges": [{"charge": "−1", "starting_structures": "45", "it_is": "a fluoride ion", "its_anions": [{"atom": "F", "its_metals_(and_how_many_O_each_has)": "Zn at 1.96 Å (3 O), In at 2.17 Å (5 O)", "Bader_charge_e": -0.79}], "from_the_chosen_site_Å": 4.74, "film's_change": {"furthest_move": "Zn by 0.36 Å"}, "atoms_within_3.5_Å_xyz": "F 0.00 0.00 0.00; Zn -0.98 1.70 0.10; In 1.92 0.78 0.66; Ga 1.07 -2.37 -0.43; O 0.72 2.50 0.71; O 2.45 -1.17 -0.10; O -0.26 -2.24 -1.71; O 0.25 -2.59 1.14; O -2.65 -1.14 -0.06; O 1.23 0.17 2.61; O -1.01 1.98 -1.87; O 2.43 1.30 -1.51; In 0.15 -1.48 2.86; Ga -1.96 -2.61 -0.97; O -2.25 2.19 1.38; O -1.75 -0.37 3.00", "its_own_atoms'_wavenumbers_cm⁻¹": [376, 344, 155], "formation_energy_eV": {"r²SCAN": -3.33, "HSE06": -3.31, "DD-PBE0": -3.91, "HISS": -3.95, "HSE06, relaxed": -3.34}, "of_which_the_images'_correction_in_r²SCAN_eV": 0.14, "to_add_for_a_free_energy_eV": {"against": "1 bar of F₂", "100 °C": 0.32, "250 °C": 0.45}}], "note_on_the_runs": "A run of rough relaxations has up to four, with the time of all and the steps of the longest.", "run_times": ["rough r²SCAN relaxations of a search, in our DFT code, 13 runs (168 to 169 atoms): 224 to 2,461 s each on 4 vCPUs (AMD EPYC, Intel Xeon).", "relaxations with a learned potential, and not DFT (169 atoms): 6 s on one shared H100.", "r²SCAN relaxation and single point, in our DFT code, 2 runs (168 to 169 atoms): 184 to 262 s each on 8 vCPUs (AMD EPYC).", "single points in HSE06, DD-PBE0, HISS, with the search for lower states, in our DFT code (169 atoms): 43 s on one H100.", "HSE06 relaxation and single point, in our DFT code (169 atoms): 23 s on one H100.", "r²SCAN force constants by finite differences, in our DFT code, 2 runs (168 to 169 atoms): 280 to 429 s each on 8 vCPUs (AMD EPYC, Intel Xeon).", "the molecule F₂ in each method, with its modes, in our DFT code (2 atoms): 117 s on 8 vCPUs (AMD EPYC).", "rough r²SCAN relaxations of a search, in our DFT code (168 atoms): 62 s on 8 vCPUs (AMD EPYC).", "single points in HSE06, DD-PBE0, HISS, with the search for lower states, in our DFT code (168 atoms): 46 s on one H200.", "HSE06 relaxation and single point, in our DFT code (168 atoms): 27 s on one H200.", "single points in r²SCAN, HSE06, DD-PBE0, HISS, with the search for lower states, in our DFT code (168 atoms): 127 s on one H200.", "single points in HSE06, with the search for lower states, in our DFT code (168 atoms): 38 s on one H200."]}